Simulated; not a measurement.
{"material": "amorphous SiO₂/largely crystalline HfO₂ with an oxide layer of 75% Mg and 25% V", "family": "dipole layers between amorphous silica and largely crystalline hafnia", "design": {"dopant": "V", "codopant": "Mg", "share": 75}, "added_cations_1e14_per_cm2": {"Mg": 5.44, "V": 1.81}, "method": "Learned potentials made this structure. NEP89 quenched the two films, and PET-MAD relaxed them, and then, with every mass set to 25 u, melted the middle of the stack at 5000 K, held it at 3200 K for 4.5 ps, cooled it to 1400 K in 9 ps and then to 100 K, and relaxed it. r²SCAN at 500 eV (PAW, Γ point, dipole correction) then relaxed it for up to 12 steps, towards 0.12 eV/Å. Atoms tagged 0 stayed where the potentials put them, and those tagged 2 moved as one body. The undoped stacks' and crystalline oxides' values were calculated beforehand in the DFT code, with the same PAW files. A threshold shift is the vacuum step of a blank, which is the same stack with a layer of HfO₂, less this stack's.", "check_against_measurements": "This method missed its check: for six elements, differences between mean shifts were 0.32 V off, where 0.25 was allowed and predicting no change gives 0.44. That supports a large change's direction, and not its size. The other quantities are unchecked. No measured shift was compared for V.", "limits": "There is no silicon channel, gate metal or fixed charge, and the layer was put at the interface by hand. The potentials have no explicit long-range electrostatics. PET-MAD's energies favour large dipoles more than r²SCAN's do, so it probably exaggerates differences between layers. The slab's free faces can set its gap. The melt's height is fixed by an assumed volume for each oxide, which the added thickness mostly repeats.", "note": "This is one small glass. Its step scatters from glass to glass by 0.6 to 1.2 V, depending on the layer, so only the mean of many is a prediction. A state's shares are as the DFT code divides it among the atoms, and another division would give other shares.", "zero_of_the_shifts": "The blank only adds HfO₂ to HfO₂, which should shift nothing, yet its vacuum step lies 0.26 ± 0.05 V from that of the stack with no layer, for an unknown cause. So the zero of these shifts is unsure by about that much, and those from the blank were mostly more negative than the measured ones.", "threshold_shift_of_all_cells_V": {"mean": -0.298, "standard_error": 0.081, "cells": 127, "mean_from_the_stack_with_no_layer": -0.029}, "r2SCAN": {"vacuum_step_hafnia_less_silica_eV": -1.736, "slab_gap_eV": 3.162, "highest_filled_state_shares": {"O": 0.95, "Si": 0.0, "Hf": 0.05, "Mg": 0.0, "V": 0.0}, "lowest_empty_state_shares": {"O": 0.28, "Si": 0.0, "Hf": 0.03, "Mg": 0.0, "V": 0.69}, "threshold_shift_V": 0.507, "largest_force_left_eV_per_angstrom": 0.219, "dopants": {"Mg": {"effective_coordination_number": 4.24, "oxygen_bond_angstrom": 1.989, "share_of_its_oxygens_on_Si": 0.27, "share_of_its_oxygens_on_Hf": 0.64}, "V": {"effective_coordination_number": 3.87, "oxygen_bond_angstrom": 1.705, "share_of_its_oxygens_on_Si": 0.0, "share_of_its_oxygens_on_Hf": 0.75}}, "Si_O_Si_bridges": 47, "oxygens_on_one_Si": 3, "O_O_bonds": 0}, "structure_from_the_learned_potentials": {"cell_angstrom": [10.5, 10.5, 29.0], "elements": "O Si O O Si Si O O O O O Si O Si O Si O O Si O O O O Si Si O Si O Si O Si O O O Si Si O O Si O O O Si O Si O Si Si Si O O O Si Si O O O Si O O O O O O O Si O O O O O O O O O Hf Hf O O O O O O O O Hf O O O O O O O Hf O O O O O O Hf Hf O O O O Hf O Hf Hf O O O Hf Hf O O O O Hf O O O Hf O Hf O O O Hf Hf Hf O Hf O Hf O Hf Hf Hf Hf O O Hf O Mg O Mg Mg Mg O O O O O O V O Mg O V Mg O", "tags": "1000001100100110001011011011110010101011100100010011000011100010000010102122111222221221122212122111122111111221111212211121222222222211112211111111111111111111111", "positions_angstrom": [[8.364, 9.488, 9.89], [5.124, 1.172, 6.483], [5.323, 3.706, 8.821], [8.865, 1.651, 6.186], [7.66, 2.62, 6.705], [10.136, 1.412, 7.156], [7.449, 1.358, 12.736], [3.61, 0.621, 10.55], [8.237, 4.099, 6.453], [4.528, 6.225, 8.827], [10.286, 9.248, 12.103], [8.641, 9.618, 8.313], [7.549, 8.554, 5.462], [3.302, 1.237, 12.007], [0.199, 4.843, 14.554], [0.167, 6.698, 8.847], [8.772, 8.165, 7.611], [3.753, 8.69, 9.288], [2.844, 9.977, 9.662], [9.89, 0.076, 8.035], [0.795, 3.662, 10.483], [3.504, 8.42, 15.937], [0.75, 8.021, 8.051], [9.802, 7.753, 11.76], [0.697, 0.015, 11.543], [2.434, 0.303, 8.347], [7.25, 8.722, 10.807], [8.152, 7.788, 11.79], [2.155, 4.046, 11.278], [3.277, 4.45, 10.21], [5.025, 7.752, 8.872], [9.002, 6.321, 5.643], [6.133, 1.774, 10.54], [10.246, 2.674, 8.185], [8.855, 2.172, 12.29], [6.013, 2.256, 9.018], [10.16, 1.214, 12.609], [3.163, 4.462, 7.424], [10.362, 2.495, 9.855], [1.825, 5.196, 12.367], [6.35, 9.801, 11.582], [3.552, 1.296, 6.103], [1.809, 5.321, 7.122], [1.998, 0.431, 12.639], [9.44, 5.14, 6.671], [1.423, 5.681, 8.675], [2.34, 0.419, 6.737], [1.039, 5.866, 13.636], [8.935, 7.883, 6.003], [7.305, 10.165, 7.589], [1.644, 9.47, 10.588], [8.56, 3.479, 13.176], [4.047, 4.688, 8.816], [1.264, 8.144, 6.502], [5.156, 1.198, 8.121], [0.493, 4.634, 6.401], [6.246, 7.832, 9.931], [6.146, 0.873, 11.889], [8.952, 2.538, 10.69], [9.471, 5.82, 8.149], [0.996, 1.225, 6.331], [10.416, 8.448, 5.598], [10.2, 6.661, 12.926], [2.024, 6.709, 6.255], [6.22, 2.295, 5.993], [6.49, 9.203, 6.54], [7.465, 2.416, 8.309], [5.609, 8.139, 7.396], [10.282, 7.12, 10.345], [2.268, 9.375, 6.215], [0.535, 1.086, 10.281], [5.518, 10.246, 5.806], [4.5, 5.034, 23.488], [8.216, 5.948, 18.17], [6.985, 10.283, 21.721], [8.46, 3.284, 23.108], [9.68, 7.092, 19.12], [0.883, 8.232, 19.928], [0.838, 10.336, 15.752], [1.735, 3.28, 21.722], [4.502, 8.532, 23.485], [6.982, 3.285, 21.725], [9.707, 3.292, 21.52], [4.503, 1.533, 23.485], [3.166, 5.096, 19.444], [5.87, 5.034, 22.015], [4.46, 10.286, 21.528], [0.586, 3.039, 17.528], [5.781, 4.939, 19.993], [1.735, 6.78, 21.724], [2.06, 1.528, 23.535], [9.755, 1.536, 23.474], [8.706, 9.445, 14.687], [0.621, 5.031, 22.007], [7.525, 6.702, 14.479], [7.314, 8.535, 23.536], [2.059, 5.028, 23.537], [0.298, 1.491, 19.971], [5.825, 10.369, 17.997], [8.884, 0.457, 18.096], [4.274, 0.072, 19.249], [0.624, 8.53, 22.005], [4.456, 6.786, 21.53], [8.442, 2.956, 18.921], [5.948, 9.27, 14.559], [9.841, 1.898, 15.229], [9.265, 0.262, 16.092], [5.701, 1.541, 19.887], [1.763, 9.064, 16.992], [0.625, 1.53, 22.004], [7.315, 1.533, 23.535], [3.555, 3.313, 17.223], [7.194, 8.12, 16.554], [10.097, 10.043, 19.376], [2.165, 1.689, 17.42], [2.06, 8.532, 23.536], [8.125, 4.397, 15.693], [6.984, 6.783, 21.726], [1.737, 10.281, 21.719], [7.124, 5.987, 16.424], [3.81, 8.597, 19.399], [10.316, 8.443, 17.635], [9.753, 5.036, 23.481], [4.443, 3.574, 19.297], [9.755, 8.532, 23.476], [8.461, 6.782, 23.109], [4.455, 3.289, 21.53], [9.707, 6.784, 21.52], [7.313, 5.033, 23.538], [3.205, 3.279, 23.114], [8.461, 10.282, 23.106], [5.872, 1.533, 22.014], [9.71, 10.284, 21.52], [3.207, 10.28, 23.112], [5.338, 2.882, 14.979], [10.276, 3.287, 19.365], [5.189, 5.991, 16.505], [2.712, 6.981, 19.684], [3.207, 6.78, 23.114], [5.873, 8.534, 22.014], [7.019, 1.542, 18.116], [7.435, 1.286, 16.156], [8.693, 8.589, 19.738], [3.293, 6.489, 16.026], [3.328, 4.726, 14.86], [10.039, 3.673, 15.93], [3.162, 1.826, 19.212], [8.838, 5.262, 13.865], [4.993, 9.652, 16.307], [0.958, 1.208, 14.232], [1.909, 6.857, 14.537], [2.795, 2.774, 12.079], [1.33, 10.47, 18.365], [6.054, 3.312, 17.964], [0.236, 5.225, 19.797], [2.181, 6.983, 17.666], [7.336, 8.441, 14.893], [2.509, 2.041, 15.28], [7.291, 4.459, 19.04], [3.431, 0.074, 17.21], [3.802, 3.247, 15.479], [7.369, 2.704, 14.762], [4.761, 1.104, 12.729]]}, "structure_after_r2SCAN": {"cell_angstrom": [10.5, 10.5, 29.0], "elements": "O Si O O Si Si O O O O O Si O Si O Si O O Si O O O O Si Si O Si O Si O Si O O O Si Si O O Si O O O Si O Si O Si Si Si O O O Si Si O O O Si O O O O O O O Si O O O O O O O O O Hf Hf O O O O O O O O Hf O O O O O O O Hf O O O O O O Hf Hf O O O O Hf O Hf Hf O O O Hf Hf O O O O Hf O O O Hf O Hf O O O Hf Hf Hf O Hf O Hf O Hf Hf Hf Hf O O Hf O Mg O Mg Mg Mg O O O O O O V O Mg O V Mg O", "tags": "1000001100100110001011011011110010101011100100010011000011100010000010102122111222221221122212122111122111111221111212211121222222222211112211111111111111111111111", "positions_angstrom": [[8.361, 9.492, 9.889], [5.124, 1.172, 6.483], [5.323, 3.706, 8.821], [8.865, 1.651, 6.186], [7.66, 2.62, 6.705], [10.136, 1.412, 7.156], [7.484, 1.402, 12.724], [3.644, 0.621, 10.514], [8.237, 4.099, 6.453], [4.528, 6.225, 8.827], [10.273, 9.264, 12.063], [8.641, 9.618, 8.313], [7.549, 8.554, 5.462], [3.342, 1.233, 11.966], [0.269, 4.899, 14.535], [0.167, 6.698, 8.847], [8.772, 8.165, 7.611], [3.753, 8.69, 9.288], [2.852, 9.973, 9.653], [9.89, 0.076, 8.035], [0.802, 3.65, 10.474], [3.525, 8.514, 15.77], [0.75, 8.021, 8.051], [9.797, 7.764, 11.745], [0.719, 0.005, 11.522], [2.434, 0.303, 8.347], [7.255, 8.722, 10.811], [8.152, 7.775, 11.779], [2.161, 4.031, 11.262], [3.282, 4.432, 10.199], [5.025, 7.752, 8.872], [9.002, 6.321, 5.643], [6.147, 1.781, 10.538], [10.246, 2.674, 8.185], [8.922, 2.164, 12.278], [6.013, 2.256, 9.018], [10.216, 1.209, 12.613], [3.163, 4.462, 7.424], [10.378, 2.481, 9.847], [1.837, 5.202, 12.318], [6.382, 9.816, 11.602], [3.552, 1.296, 6.103], [1.809, 5.321, 7.122], [2.062, 0.398, 12.584], [9.44, 5.14, 6.671], [1.423, 5.681, 8.675], [2.34, 0.419, 6.737], [1.075, 5.9, 13.579], [8.935, 7.883, 6.003], [7.305, 10.165, 7.589], [1.654, 9.457, 10.572], [8.704, 3.474, 13.179], [4.047, 4.688, 8.816], [1.264, 8.144, 6.502], [5.156, 1.198, 8.121], [0.493, 4.634, 6.401], [6.236, 7.847, 9.938], [6.185, 0.886, 11.888], [8.969, 2.514, 10.678], [9.471, 5.82, 8.149], [0.996, 1.225, 6.331], [10.416, 8.448, 5.598], [10.225, 6.687, 12.904], [2.024, 6.709, 6.255], [6.22, 2.295, 5.993], [6.49, 9.203, 6.54], [7.465, 2.416, 8.309], [5.609, 8.139, 7.396], [10.27, 7.119, 10.335], [2.268, 9.375, 6.215], [0.557, 1.076, 10.265], [5.518, 10.246, 5.806], [4.765, 5.238, 23.346], [8.455, 5.966, 18.184], [7.249, 10.486, 21.579], [8.724, 3.487, 22.966], [9.834, 7.198, 19.053], [1.135, 8.523, 19.76], [0.86, 9.911, 15.23], [2.0, 3.484, 21.58], [4.767, 8.736, 23.343], [7.246, 3.488, 21.583], [9.972, 3.495, 21.378], [4.768, 1.737, 23.343], [3.424, 5.281, 19.339], [6.134, 5.238, 21.873], [4.725, 10.489, 21.386], [0.878, 3.384, 17.473], [6.019, 5.128, 19.868], [2.0, 6.984, 21.582], [2.325, 1.732, 23.393], [10.019, 1.739, 23.332], [8.737, 9.393, 14.898], [0.886, 5.234, 21.865], [7.576, 6.664, 14.598], [7.579, 8.738, 23.394], [2.324, 5.231, 23.395], [0.621, 1.645, 19.778], [5.792, 10.746, 17.653], [8.745, 0.423, 18.114], [4.476, 0.238, 19.156], [0.889, 8.733, 21.863], [4.721, 6.989, 21.388], [8.727, 3.012, 18.767], [6.027, 9.245, 14.678], [10.333, 1.861, 15.41], [9.55, 0.25, 16.161], [5.939, 1.75, 19.716], [1.748, 9.126, 16.738], [0.89, 1.733, 21.862], [7.58, 1.736, 23.393], [3.795, 3.409, 17.148], [7.23, 7.972, 16.736], [10.169, 10.178, 19.253], [2.248, 1.866, 17.406], [2.325, 8.735, 23.394], [8.243, 4.374, 15.658], [7.248, 6.986, 21.584], [2.002, 10.484, 21.577], [7.154, 5.85, 16.511], [4.147, 8.731, 19.345], [10.371, 8.52, 17.564], [10.018, 5.239, 23.339], [4.688, 3.772, 19.153], [10.02, 8.735, 23.334], [8.725, 6.985, 22.967], [4.72, 3.492, 21.388], [9.972, 6.988, 21.378], [7.578, 5.236, 23.396], [3.47, 3.483, 22.972], [8.726, 10.485, 22.964], [6.137, 1.736, 21.872], [9.975, 10.487, 21.378], [3.472, 10.483, 22.97], [5.47, 2.943, 14.886], [10.518, 3.469, 19.261], [5.202, 6.013, 16.385], [2.95, 7.176, 19.527], [3.472, 6.983, 22.972], [6.138, 8.737, 21.871], [7.184, 1.74, 17.87], [7.78, 1.434, 16.003], [8.872, 8.705, 19.736], [3.371, 6.573, 15.895], [3.353, 4.715, 14.79], [10.155, 3.695, 15.886], [3.351, 1.958, 19.132], [8.895, 5.298, 13.896], [4.877, 9.823, 16.163], [1.127, 1.096, 14.191], [1.989, 6.9, 14.418], [2.808, 2.76, 12.065], [0.802, 10.856, 17.598], [6.357, 3.656, 17.798], [0.498, 5.419, 19.706], [2.317, 7.108, 17.565], [7.388, 8.385, 15.102], [2.719, 1.958, 15.325], [7.6, 4.494, 19.135], [3.252, 0.011, 17.377], [3.933, 3.282, 15.412], [7.433, 2.77, 14.639], [4.788, 1.114, 12.714]]}, "run_times": ["melt and quench of 2 cells with the learned potential PET-MAD, 64 runs (163 atoms): 3,228 to 6,364 s each on 4 vCPUs (AMD EPYC, Intel Xeon).", "r²SCAN relaxation, 128 runs (163 atoms): 107 to 753 s each on 16 vCPUs (AMD EPYC, Intel Xeon).", "HSE06 single point, 4 runs (163 atoms): 547 to 902 s each on 16 vCPUs (AMD EPYC, Intel Xeon)."]}